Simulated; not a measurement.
{"formula": "Ti8C4Bi", "space_group": "C2/m", "property": "relaxed structure and formation energy", "method": {"name": "r²SCAN", "program": "dft", "known_error": "On alloys and other crystals with few anions or none in our tests, it missed measured formation enthalpies by 0.05 eV per atom and volumes by 1.5% on average. Its competing phases and elements may have used any of our builds. Put on one zero, their energies agreed within 0.13 meV per atom in nine of ten, but about one magnetic run in fifty ended in another state."}, "notes": ["A learned potential took the relaxation's first steps, and DFT finished it. No distortion of lower symmetry was looked for, except any that an order of spins or orbitals brings, so the crystal may be unstable against one.", "The values with spin–orbit coupling rest on a further run, with no atom moved. All the others leave it out.", "The hull is built from a list of measured and predicted phases of these elements, in the same method. Most of those were relaxed by a learned potential and then loosely by DFT, which in a few left the potential's cell as it was.", "In our tests the cohesive energies of 22 transition metals missed by 0.4 eV per atom on average, and a compound carries its elements' errors in proportion.", "Without spin–orbit coupling, which lowers free atoms of Tl, Pb, Bi and Po, the cohesive energy is too high.", "The states at the Fermi level are averaged over about 0.1 eV.", "A label such as Ti1 counts that element's sites, in the structure's order.", "The formation energy is relative to ω-Ti (lower in r²SCAN than its usual form), graphite and rhombohedral Bi.", "Our list of phases has no other structure of this formula, so none was compared."], "values": {"formation_energy_eV_per_atom": -0.727, "energy_above_hull_meV_per_atom": 25, "cohesive_energy_eV_per_atom": 6.13, "band_gap_eV": 0.0, "states_at_fermi_level_per_eV_per_atom": 0.52, "unenhanced_sommerfeld_coefficient_mJ_per_K2_per_mol_of_atoms": 1.22, "density_g_per_cm3": 5.89, "volume_Å3_per_atom": 13.89, "magnetic_order": "none", "formation_energy_with_spin_orbit_eV_per_atom": -0.718, "band_gap_with_spin_orbit_eV": 0.0, "states_at_fermi_level_with_spin_orbit_per_eV_per_atom": 0.51, "dimensions_of_bonding": 3, "is_polar": false, "nearest_neighbours_Å": {"Ti–C": 2.1, "Ti–Bi": 3.13}, "neighbours": {"Ti1": "3 C (1 at 2.13 and 2 at 2.15 Å), 11 Ti at 2.88 to 3.15 Å and 1 Bi at 3.19 Å", "Ti2 and Ti3": "3 C at 2.10 to 2.11 Å, 10 Ti at 2.83 to 3.20 Å and 2 Bi at 3.13 Å", "Ti4": "3 C at 2.13 Å and 12 Ti at 2.83 to 3.14 Å", "C1 and C2": "6 Ti at 2.10 to 2.15 Å [CTi₆ octahedron, angles 84 to 97°]", "Bi": "10 Ti (8 at 3.13 and 2 at 3.19 Å) and 2 Bi at 3.14 Å [cuboctahedron]"}, "lowest_mixture_of_other_formulas": [{"formula": "Ti3C2", "space_group": "Fddd", "share_of_atoms": 0.769, "formation_energy_eV_per_atom": -0.903, "structure_is_from": "Alexandria"}, {"formula": "Ti2Bi", "space_group": "I4/mmm", "share_of_atoms": 0.231, "formation_energy_eV_per_atom": -0.248, "structure_is_from": "the Materials Project"}], "energy_above_that_mixture_meV_per_atom": 25}, "structure": {"cell": {"a": 14.824, "b": 3.138, "c": 10.098, "beta": 129.77}, "sites": [["Ti", "4i", 0.0387, 0, 0.7233], ["Ti", "4i", 0.2894, 0, 0.9261], ["Ti", "4i", 0.3316, 0, 0.6524], ["Ti", "4i", 0.369, 0, 0.4104], ["C", "4i", 0.1481, 0, 0.4646], ["C", "4i", 0.333, 0, 0.1696], ["Bi", "2a", 0, 0, 0]], "relaxed_in": "r²SCAN", "before_relaxation": {"source": "a calculated one from the Alexandria database", "space_group": "C2/m", "cell": {"a": 14.934, "b": 3.146, "c": 10.185, "beta": 130.21}, "sites": [["Ti", "4i", 0.0388, 0, 0.7222], ["Ti", "4i", 0.2897, 0, 0.9277], ["Ti", "4i", 0.3326, 0, 0.6518], ["Ti", "4i", 0.3679, 0, 0.409], ["C", "4i", 0.1483, 0, 0.4659], ["C", "4i", 0.3328, 0, 0.1705], ["Bi", "2a", 0, 0, 0]]}}, "notes_on_the_results": {"notes": ["Through their 3 C, Ti1 and Ti4 each share an edge with 1 Ti, and corners with 13 Ti (Ti–C–Ti 86 to 179°). Through their 3 C, Ti2 and Ti3 each share edges with 3 Ti, and corners with 9 Ti (Ti–C–Ti 92 to 179°). That count leaves out Bi.", "The relaxed crystal is itself among the listed phases, one from Alexandria.", "No lower state came from starting with parallel or opposed spins."]}, "run_times": {"relaxation_and_ground_state": ["The learned potential PET-MAD, first guess at the structure, which DFT may not use (13 atoms): 12 s on 4 vCPUs (Intel Xeon).", "r²SCAN single point, 2 runs (13 atoms): 14 s (192 k-points, light settings) and 20 s (48 k-points, spin-polarised) on 4 vCPUs (AMD EPYC).", "r²SCAN single point, 12 runs (13 atoms): from 10 s to 16 s (both of those: 192 k-points, spin-polarised, light settings) on 16 vCPUs (AMD EPYC), summing to 2.5 min.", "r²SCAN relaxation (13 atoms, 216 k-points, 6 steps): 16 s on 16 vCPUs (AMD EPYC).", "r²SCAN single point with band energies (13 atoms, 300 k-points, bands at 377 k-points): 19 s on 16 vCPUs (AMD EPYC).", "r²SCAN single point with density of states (13 atoms, 120 k-points, 960-point k-mesh for the density of states): 12 s on 16 vCPUs (AMD EPYC).", "r²SCAN+SOC single point with density of states (13 atoms, 120 k-points, 960-point k-mesh for the density of states): 46 s on 16 vCPUs (AMD EPYC).", "Together these used 68 vCPU-minutes."]}}